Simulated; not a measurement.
{"material": "amorphous SiO₂/largely crystalline HfO₂ with an oxide layer of 50% C and 50% Sr", "family": "dipole layers between amorphous silica and largely crystalline hafnia", "design": {"dopant": "C", "codopant": "Sr", "share": 50}, "added_cations_1e14_per_cm2": {"C": 3.63, "Sr": 3.63}, "method": "Learned potentials made this structure. NEP89 quenched the two films, and PET-MAD relaxed them, and then, with every mass set to 25 u, melted the middle of the stack at 5000 K, held it at 3200 K for 4.5 ps, cooled it to 1400 K in 9 ps and then to 100 K, and relaxed it. r²SCAN at 500 eV (PAW, Γ point, dipole correction) then relaxed it for up to 12 steps, towards 0.12 eV/Å. Atoms tagged 0 stayed where the potentials put them, and those tagged 2 moved as one body. The undoped stacks' and crystalline oxides' values were calculated beforehand in the DFT code, with the same PAW files. A threshold shift is the vacuum step of a blank, which is the same stack with a layer of HfO₂, less this stack's. In trials with C alone, no chain of bonds joined the silica to the hafnia in 12 of 16 cells. The shift of such a cell is that of two separate faces with the oxide between them, and not of a bonded gate stack. About half of the carbon was free CO₂.", "check_against_measurements": "This method missed its check: for six elements, differences between mean shifts were 0.32 V off, where 0.25 was allowed and predicting no change gives 0.44. That supports a large change's direction, and not its size. The other quantities are unchecked. No measured shift was compared for C. Measured with Sr alone, in other stacks: the most negative of five caps of unknown dose (Kirsch et al., Applied Physics Letters, 2008), whose shifts were 0.25 to 0.6 V in size (Sivasubramani et al., VLSI Symposium 2007).", "limits": "There is no silicon channel, gate metal or fixed charge, and the layer was put at the interface by hand. The potentials have no explicit long-range electrostatics. PET-MAD's energies favour large dipoles more than r²SCAN's do, so it probably exaggerates differences between layers. The slab's free faces can set its gap. The melt's height is fixed by an assumed volume for each oxide, which the added thickness mostly repeats.", "note": "This is one small glass. Its step scatters from glass to glass by 0.6 to 1.2 V, depending on the layer, so only the mean of many is a prediction. A state's shares are as the DFT code divides it among the atoms, and another division would give other shares.", "zero_of_the_shifts": "The blank only adds HfO₂ to HfO₂, which should shift nothing, yet its vacuum step lies 0.26 ± 0.05 V from that of the stack with no layer, for an unknown cause. So the zero of these shifts is unsure by about that much, and those from the blank were mostly more negative than the measured ones.", "threshold_shift_of_all_cells_V": {"mean": -0.908, "standard_error": 0.102, "cells": 125, "mean_from_the_stack_with_no_layer": -0.639}, "r2SCAN": {"vacuum_step_hafnia_less_silica_eV": -0.972, "slab_gap_eV": 4.203, "highest_filled_state_shares": {"Si": 0.0, "O": 0.92, "Hf": 0.05, "C": 0.01, "Sr": 0.01}, "lowest_empty_state_shares": {"Si": 0.0, "O": 0.4, "Hf": 0.6, "C": 0.0, "Sr": 0.0}, "threshold_shift_V": 0.01, "largest_force_left_eV_per_angstrom": 0.116, "dopants": {"C": {"effective_coordination_number": 2.63, "oxygen_bond_angstrom": 1.251, "share_of_its_oxygens_on_Si": 0.18, "share_of_its_oxygens_on_Hf": 0.36}, "Sr": {"effective_coordination_number": 5.89, "oxygen_bond_angstrom": 2.578, "share_of_its_oxygens_on_Si": 0.3, "share_of_its_oxygens_on_Hf": 0.57}}, "Si_O_Si_bridges": 45, "oxygens_on_one_Si": 6, "O_O_bonds": 0}, "structure_from_the_learned_potentials": {"cell_angstrom": [10.5, 10.5, 30.0], "elements": "Si O Si O O Si Si O Si O O O O Si O Si O O O O Si O Si O O Si Si Si O O O O Si O O Si O O O Si O O O Si O Si O O O O O O O Si Si O O O O O O O Si Si Si O Si O O Si O O Hf Hf Hf Hf Hf O O O Hf Hf O Hf Hf O O O O O O Hf O O O O O O Hf Hf O Hf O O O O O O Hf O O O Hf O Hf O Hf Hf O O O O O Hf O Hf O O O O O Hf Hf O Hf Hf O O O O O O O O O C Sr O O O C O Sr C C Sr O O O O O Sr O O", "tags": "11110010100100000000010111100001010100101010001010110011000111111111001122212222211122112112121211111212111212122212112122121212122112212111212211111111111111111111", "positions_angstrom": [[7.192, 4.802, 9.289], [4.737, 2.993, 12.292], [3.314, 2.635, 12.971], [8.646, 9.497, 12.421], [0.617, 8.298, 5.912], [5.634, 7.336, 8.592], [5.583, 4.309, 11.756], [6.863, 6.361, 9.042], [9.841, 8.455, 11.922], [8.092, 10.269, 7.988], [0.619, 5.64, 6.047], [4.964, 7.856, 9.931], [3.835, 1.949, 5.421], [0.667, 4.243, 6.877], [4.625, 6.351, 7.766], [8.202, 0.136, 6.393], [4.425, 3.103, 7.663], [7.179, 9.641, 5.582], [0.771, 4.534, 8.476], [8.822, 2.155, 8.622], [4.677, 1.736, 8.501], [5.983, 4.13, 10.163], [8.435, 2.931, 7.255], [2.39, 8.633, 9.644], [6.782, 4.548, 12.744], [3.021, 6.154, 11.757], [3.106, 0.807, 10.844], [1.352, 7.004, 6.508], [7.817, 1.752, 6.271], [5.42, 7.312, 5.42], [9.778, 3.491, 6.555], [10.29, 9.028, 10.406], [3.579, 0.453, 6.064], [7.217, 1.166, 13.284], [2.006, 3.444, 6.445], [3.694, 8.565, 10.576], [9.753, 10.49, 5.913], [1.272, 7.04, 8.141], [3.292, 7.767, 11.929], [5.799, 8.831, 5.986], [4.14, 10.059, 10.92], [2.869, 7.014, 5.959], [2.982, 1.117, 12.449], [7.788, 0.97, 9.036], [6.238, 1.427, 8.825], [0.658, 9.84, 6.409], [8.488, 4.79, 10.27], [2.009, 0.063, 5.855], [0.109, 6.239, 10.313], [0.725, 9.852, 8.018], [7.961, 0.721, 10.612], [8.946, 7.065, 11.873], [3.978, 0.544, 7.642], [3.627, 3.347, 6.267], [9.446, 5.649, 11.259], [1.624, 0.453, 10.291], [5.976, 8.555, 7.579], [4.214, 4.76, 5.668], [7.401, 4.099, 7.778], [1.95, 5.865, 12.954], [0.552, 8.52, 12.915], [3.82, 1.887, 9.885], [1.052, 4.482, 13.134], [1.24, 5.878, 9.275], [8.287, 0.491, 12.14], [4.451, 5.476, 11.963], [1.066, 9.583, 9.578], [10.129, 4.674, 12.377], [4.566, 9.791, 5.503], [4.319, 6.324, 6.164], [2.027, 3.426, 12.362], [2.566, 5.78, 10.222], [6.859, 4.446, 23.048], [9.447, 2.692, 24.147], [4.196, 9.695, 24.139], [2.58, 4.695, 19.096], [9.449, 9.692, 24.144], [8.3, 0.946, 24.572], [5.45, 6.193, 22.564], [2.728, 6.194, 22.759], [1.613, 4.445, 23.051], [5.556, 6.052, 20.334], [1.229, 6.211, 18.631], [7.905, 0.275, 19.233], [9.446, 6.191, 24.146], [5.49, 4.448, 24.523], [9.0, 9.115, 19.684], [1.522, 0.896, 20.914], [0.24, 7.947, 24.513], [1.194, 8.113, 20.717], [3.749, 6.542, 19.559], [1.613, 7.946, 23.043], [9.358, 7.259, 15.671], [8.298, 4.445, 24.575], [0.101, 2.454, 17.048], [0.239, 4.441, 24.521], [9.624, 3.863, 19.408], [6.258, 9.82, 18.773], [2.431, 7.885, 18.77], [2.752, 0.89, 18.999], [4.397, 1.276, 20.08], [6.862, 7.94, 23.045], [4.489, 4.147, 19.754], [2.726, 2.697, 22.763], [6.734, 0.803, 20.95], [1.101, 0.898, 15.264], [7.144, 2.412, 18.919], [0.201, 2.687, 22.565], [5.8, 2.725, 20.365], [7.98, 6.191, 22.753], [6.198, 7.905, 20.856], [5.447, 2.703, 22.563], [6.863, 0.945, 23.045], [2.726, 9.696, 22.751], [0.172, 9.82, 20.43], [5.489, 0.947, 24.512], [1.948, 2.708, 16.023], [5.257, 9.767, 20.41], [8.3, 7.938, 24.572], [2.519, 4.318, 17.131], [7.975, 2.697, 22.758], [3.049, 7.949, 24.57], [8.687, 0.955, 17.513], [4.196, 2.697, 24.149], [1.896, 2.726, 19.187], [1.61, 0.945, 23.045], [2.792, 7.881, 16.94], [3.049, 0.944, 24.57], [1.408, 4.484, 20.917], [0.198, 9.696, 22.559], [5.49, 7.946, 24.516], [10.478, 0.254, 16.728], [8.812, 3.014, 17.849], [3.049, 4.448, 24.58], [4.198, 6.196, 24.149], [0.379, 2.703, 20.491], [5.449, 9.691, 22.556], [6.947, 5.887, 18.742], [9.543, 1.161, 20.232], [6.724, 4.485, 20.996], [0.205, 6.19, 22.566], [4.684, 10.364, 15.135], [0.24, 0.94, 24.519], [7.972, 9.692, 22.763], [5.745, 5.482, 16.904], [9.71, 8.432, 15.805], [6.117, 4.051, 14.898], [7.78, 4.616, 17.072], [1.025, 10.124, 18.492], [3.473, 9.469, 19.572], [8.263, 1.906, 13.736], [3.037, 1.389, 17.157], [9.897, 6.269, 20.24], [5.229, 0.76, 15.622], [6.776, 5.356, 17.571], [2.193, 9.517, 14.168], [8.244, 2.628, 14.708], [0.503, 8.748, 15.99], [3.46, 2.753, 14.564], [8.961, 9.487, 15.91], [5.811, 1.649, 16.083], [1.22, 6.251, 16.071], [0.958, 4.13, 14.697], [9.286, 1.639, 12.921]]}, "structure_after_r2SCAN": {"cell_angstrom": [10.5, 10.5, 30.0], "elements": "Si O Si O O Si Si O Si O O O O Si O Si O O O O Si O Si O O Si Si Si O O O O Si O O Si O O O Si O O O Si O Si O O O O O O O Si Si O O O O O O O Si Si Si O Si O O Si O O Hf Hf Hf Hf Hf O O O Hf Hf O Hf Hf O O O O O O Hf O O O O O O Hf Hf O Hf O O O O O O Hf O O O Hf O Hf O Hf Hf O O O O O Hf O Hf O O O O O Hf Hf O Hf Hf O O O O O O O O O C Sr O O O C O Sr C C Sr O O O O O Sr O O", "tags": "11110010100100000000010111100001010100101010001010110011000111111111001122212222211122112112121211111212111212122212112122121212122112212111212211111111111111111111", "positions_angstrom": [[7.163, 4.8, 9.261], [4.688, 2.988, 12.203], [3.244, 2.652, 12.846], [8.726, 9.566, 12.449], [0.617, 8.298, 5.912], [5.634, 7.336, 8.592], [5.561, 4.292, 11.69], [6.863, 6.361, 9.042], [9.852, 8.456, 11.946], [8.092, 10.269, 7.988], [0.619, 5.64, 6.047], [4.96, 7.845, 9.931], [3.835, 1.949, 5.421], [0.667, 4.243, 6.877], [4.625, 6.351, 7.766], [8.202, 0.136, 6.393], [4.425, 3.103, 7.663], [7.179, 9.641, 5.582], [0.771, 4.534, 8.476], [8.822, 2.155, 8.622], [4.677, 1.736, 8.501], [5.94, 4.125, 10.099], [8.435, 2.931, 7.255], [2.394, 8.631, 9.636], [6.754, 4.487, 12.683], [3.015, 6.149, 11.723], [3.107, 0.793, 10.818], [1.352, 7.004, 6.508], [7.817, 1.752, 6.271], [5.42, 7.312, 5.42], [9.778, 3.491, 6.555], [10.323, 9.04, 10.442], [3.579, 0.453, 6.064], [7.147, 1.198, 13.245], [2.006, 3.444, 6.445], [3.693, 8.56, 10.574], [9.753, 10.49, 5.913], [1.272, 7.04, 8.141], [3.282, 7.755, 11.917], [5.799, 8.831, 5.986], [4.148, 10.054, 10.89], [2.869, 7.014, 5.959], [2.97, 1.106, 12.414], [7.788, 0.97, 9.036], [6.238, 1.427, 8.825], [0.658, 9.84, 6.409], [8.461, 4.794, 10.216], [2.009, 0.063, 5.855], [0.068, 6.287, 10.256], [0.725, 9.852, 8.018], [7.968, 0.722, 10.612], [8.896, 7.107, 11.811], [3.978, 0.544, 7.642], [3.627, 3.347, 6.267], [9.389, 5.699, 11.179], [1.627, 0.461, 10.259], [5.976, 8.555, 7.579], [4.214, 4.76, 5.668], [7.401, 4.099, 7.778], [1.922, 5.806, 12.88], [0.548, 8.39, 12.968], [3.816, 1.887, 9.874], [0.986, 4.436, 12.948], [1.222, 5.881, 9.264], [8.281, 0.532, 12.153], [4.44, 5.468, 11.936], [1.071, 9.582, 9.575], [10.07, 4.684, 12.24], [4.566, 9.791, 5.503], [4.319, 6.324, 6.164], [1.958, 3.392, 12.164], [2.548, 5.777, 10.199], [6.587, 4.687, 22.558], [9.174, 2.934, 23.657], [3.924, 9.936, 23.65], [2.359, 4.955, 18.663], [9.176, 9.934, 23.654], [8.027, 1.187, 24.082], [5.178, 6.435, 22.074], [2.456, 6.436, 22.269], [1.34, 4.687, 22.561], [5.317, 6.294, 19.836], [1.005, 6.458, 18.124], [7.664, 0.486, 18.765], [9.173, 6.433, 23.656], [5.218, 4.69, 24.033], [8.774, 9.325, 19.167], [1.26, 1.132, 20.444], [-0.033, 8.189, 24.023], [0.949, 8.332, 20.239], [3.51, 6.792, 19.048], [1.34, 8.187, 22.553], [9.016, 7.415, 15.256], [8.026, 4.687, 24.085], [-0.093, 2.528, 16.729], [-0.033, 4.682, 24.031], [9.381, 4.069, 18.851], [6.007, 10.055, 18.28], [2.17, 8.14, 18.233], [2.55, 1.089, 18.649], [4.169, 1.49, 19.719], [6.589, 8.182, 22.555], [4.263, 4.39, 19.297], [2.453, 2.939, 22.273], [6.517, 1.036, 20.465], [0.998, 0.939, 15.021], [6.913, 2.635, 18.424], [-0.071, 2.929, 22.075], [5.578, 2.964, 19.886], [7.708, 6.433, 22.263], [5.976, 8.136, 20.377], [5.174, 2.945, 22.073], [6.59, 1.187, 22.555], [2.453, 9.938, 22.261], [-0.075, 10.032, 19.963], [5.216, 1.188, 24.022], [1.784, 2.81, 15.84], [5.035, 9.98, 19.934], [8.027, 8.18, 24.082], [2.353, 4.542, 16.726], [7.702, 2.938, 22.268], [2.777, 8.19, 24.08], [8.418, 1.104, 17.037], [3.924, 2.938, 23.659], [1.684, 2.95, 18.709], [1.338, 1.186, 22.555], [2.59, 8.131, 16.388], [2.777, 1.185, 24.08], [1.133, 4.724, 20.417], [-0.074, 9.938, 22.069], [5.218, 8.187, 24.026], [10.225, 0.359, 16.356], [8.556, 3.177, 17.308], [2.776, 4.69, 24.09], [3.925, 6.437, 23.659], [0.124, 2.94, 19.973], [5.176, 9.932, 22.066], [6.777, 6.178, 18.285], [9.307, 1.378, 19.733], [6.485, 4.723, 20.503], [-0.068, 6.432, 22.076], [4.733, 10.141, 15.056], [-0.033, 1.182, 24.029], [7.7, 9.934, 22.273], [5.472, 5.677, 16.546], [9.395, 8.567, 15.459], [5.748, 4.0, 14.753], [7.518, 4.831, 16.625], [0.862, 10.291, 18.076], [3.263, 9.654, 19.117], [8.146, 1.988, 13.712], [2.987, 1.513, 16.83], [9.626, 6.486, 19.706], [5.214, 0.599, 15.496], [6.55, 5.59, 17.149], [2.232, 9.49, 14.252], [8.078, 2.72, 14.68], [0.135, 8.788, 15.944], [3.352, 2.897, 14.417], [8.747, 9.681, 15.326], [5.73, 1.56, 15.885], [0.95, 6.397, 15.583], [0.775, 4.093, 14.485], [9.202, 1.75, 12.931]]}, "run_times": ["melt and quench of 2 cells with the learned potential PET-MAD, 64 runs (164 atoms): 3,120 to 6,365 s each on 4 vCPUs (AMD EPYC, Intel Xeon).", "r²SCAN relaxation, 126 runs (164 atoms): 110 to 1,113 s each on 16 vCPUs (AMD EPYC, Intel Xeon).", "HSE06 single point, 4 runs (164 atoms): 417 to 576 s each on 16 vCPUs (AMD EPYC)."]}